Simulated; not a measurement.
{"formula": "Sr3Br5Cl", "space_group": "P2/m", "property": "effective masses", "method": {"name": "r²SCAN+rVV10 without spin–orbit coupling or phonons, as the bare bands' conductivity masses, averaged over each edge's carriers at 300 K", "program": "The DFT code and BoltzTraP2 26.3.1", "known_error": "In our tests against HSE06 with spin–orbit coupling, r²SCAN's mean masses were 8% off for the electrons of 12 semiconductors and 13% off for the holes of nine, which were mostly too light."}, "notes": ["A carrier's mass is the harmonic mean over directions.", "The distance to the next band is the least at one k-point, among the states within 0.1 eV of the edge.", "Values are capped at 50 mₑ. A heavier mass is only rough, and the interpolation's noise can make it far too light.", "The remaining notes are on the crystal's structure and ground state.", "The gap of a halide in r²SCAN+rVV10 is typically 25 to 35% too narrow, by our tests."], "caution": "The crystal's structure or ground state is in some doubt; see the notes after the results.", "values": {"electron_mass_mₑ": 0.39, "electron_masses_by_direction_mₑ": {"along b": 0.35, "at 32° from [10−1]": 0.4, "at 22° from [101]": 0.43}, "electron_density_of_states_mass_mₑ": 0.38, "effective_density_of_conduction_states_at_300_K_per_cm3": 5.9e+18, "conduction_bottom_at": "Γ", "distance_to_the_next_conduction_band_eV": 0.27, "hole_mass_mₑ": 2.4, "hole_masses_by_direction_mₑ": {"along a": 1.1, "along b": 2.9, "along c": "over 50"}, "hole_density_of_states_mass_mₑ": 2.2, "effective_density_of_valence_states_at_300_K_per_cm3": 8.3e+19, "valence_top_at": "Γ", "distance_to_the_next_valence_band_eV": 0.1}, "structure": {"cell": {"a": 6.809, "b": 4.602, "c": 20.986, "beta": 91.42}, "sites": [["Sr", "1a", 0, 0, 0], ["Sr", "1h", 0.5, 0.5, 0.5], ["Sr", "2m", 0.018, 0, 0.6661], ["Sr", "2n", 0.4852, 0.5, 0.8286], ["Br", "2m", 0.2516, 0, 0.8834], ["Br", "2m", 0.3025, 0, 0.235], ["Br", "2m", 0.3838, 0, 0.586], ["Br", "2n", 0.1273, 0.5, 0.4178], ["Br", "2n", 0.2436, 0.5, 0.0544], ["Cl", "2n", 0.1867, 0.5, 0.7303]], "relaxed_in": "r²SCAN+rVV10", "starting_structure": "a calculated one from the Alexandria database"}, "ground_state": {"method": "r²SCAN+rVV10", "program": "dft", "energy_above_hull_meV_per_atom": 72, "magnetic_order": "none"}, "notes_on_the_results": {"notes": ["Holes, whose edge lies at Γ: 1.10 mₑ along a, 2.91 along b and 5200 along c, with a harmonic mean of 2.39. Their density-of-states mass, with all bands and valleys, is 2.23 mₑ. At the edge's own wavevector, the next band lies 0.13 eV lower. Among the states within 0.1 eV of the edge, that vertical distance falls to about 0.10 eV.", "The remaining notes are on the crystal's structure and ground state.", "The crystal's relaxation moved far from the starting structure."]}, "run_times": {"this_property": ["r²SCAN+rVV10 single point with band energies, 6 runs (18 atoms, 18 k-points): from 13 s (bands at 30 k-points) to 56 s (bands at 320 k-points) on 16 vCPUs, summing to 2.6 min.", "BoltzTraP2, band interpolation and Boltzmann transport (18 atoms, 10 bands, 358 irreducible k-points): 10 s on 4 vCPUs (AMD EPYC).", "Together these used 43 vCPU-minutes."]}}